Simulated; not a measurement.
{"formula": "Co2Ni6Pt", "space_group": "C2/m", "property": "band gap", "method": {"name": "HSE06, without phonons or spin–orbit coupling", "program": "dft", "known_error": "In our tests HSE06 closed several narrow gaps, of up to 0.3 eV, and an optical one of 0.75 eV. A zero can also be false where the real crystal has a lower symmetry."}, "notes": ["The remaining notes are on the crystal's structure and ground state.", "r²SCAN puts the magnetic metals Cr, Fe and Co too low in energy beside many of their compounds, so one that has been made can seem unstable, most of all where that element is among its competing phases.", "r²SCAN can give a metal moments that are too large, or that the real one lacks, and can choose the wrong order."], "values": {"band_gap_eV": 0.0}, "structure": {"cell": {"a": 7.983, "b": 3.515, "c": 7.57, "beta": 108.65}, "sites": [["Co", "4i", 0.3252, 0, 0.766], ["Ni", "4i", 0.0007, 0, 0.3389], ["Ni", "4i", 0.3329, 0, 0.4479], ["Ni", "4i", 0.3336, 0, 0.1197], ["Pt", "2a", 0, 0, 0]], "relaxed_in": "r²SCAN", "starting_structure": "a calculated one from the Alexandria database"}, "ground_state": {"method": "r²SCAN", "program": "dft", "energy_above_hull_meV_per_atom": 29, "band_gap_eV": 0.0, "band_gap_with_spin_orbit_eV": 0.0, "magnetic_order": "ferromagnetic"}, "notes_on_the_results": {"notes": ["Neither spin has a gap at the Fermi level in HSE06."]}, "run_times": {"this_property": ["HSE06 single point with band energies (9 atoms, 144 k-points, bands at 13 k-points, spin-polarised): 2.4 min on 16 vCPUs (Intel Xeon).", "HSE06 single point (9 atoms, 144 k-points, spin-polarised): 27 s on 16 vCPUs (AMD EPYC).", "Together these used 45 vCPU-minutes."]}}